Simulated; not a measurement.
{"formula": "CsMoF5", "space_group": "C2/c", "property": "electric field gradients and quadrupole couplings", "method": {"name": "r²SCAN+U (U = 2.7 eV on Mo)", "program": "dft", "known_error": "In our tests on 74 crystals, none a known magnet or with a U, 83 quadrupole couplings lay typically 10% from the measured ones, but small ones can be far off, and in four salts with nearly degenerate d orbitals Fe's Mössbauer splittings were mostly 1.6 to 3 times too large."}, "notes": ["The gradients are for atoms at rest. Vzz is the tensor's principal value of largest size. A coupling is the size of eQVzz/h, for the isotope's tabulated quadrupole moment Q (Stone, IAEA, INDC(NDS)-0833, 2021). A site's number counts its element's sites in the structure's order.", "The gradients are those of the magnetic state, whose order, uneven filling of the orbitals or slight distortion can give a site a gradient or an asymmetry that the structure's symmetry forbids. Where it makes a site's atoms differ, the largest is given. An NQR line leaves out the hyperfine field of that order, which would split it.", "The remaining notes are on the crystal's structure and ground state.", "The gap in r²SCAN+U may be too narrow, but a U on Mo or W can also open a gap in a crystal that is really a metal.", "r²SCAN+U can choose the wrong magnetic order, or give one to a crystal that really has none."], "caution": "The crystal's structure or ground state is in some doubt; see the notes after the results.", "values": {"sites": {"Cs": {"Vzz_1e21_V_per_m2": 1.26, "asymmetry": 0.21, "Vzz_axis": "at 41° to its shortest bond (to F)", "isotope": "133Cs", "quadrupole_coupling_size_MHz": 0.104, "highest_NQR_line_MHz": 0.022}, "Mo": {"Vzz_1e21_V_per_m2": -1.62, "asymmetry": 0.29, "isotope": "95Mo", "quadrupole_coupling_size_MHz": 0.863, "highest_NQR_line_MHz": 0.255}, "F1": {"Vzz_1e21_V_per_m2": 13.0, "asymmetry": 0.18}, "F2": {"Vzz_1e21_V_per_m2": 7.02, "asymmetry": 0.65}, "F3": {"Vzz_1e21_V_per_m2": 7.08, "asymmetry": 0.63}}}, "structure": {"cell": {"a": 8.243, "b": 8.178, "c": 8.016, "beta": 92.55}, "sites": [["Cs", "4e", 0, 0.4619, 0.25], ["Mo", "4a", 0, 0, 0], ["F", "4e", 0, 0.0639, 0.25], ["F", "8f", -0.0545, 0.2232, 0.9457], ["F", "8f", 0.2276, -0.0524, 0.4965]], "relaxed_in": "r²SCAN+U (U = 2.7 eV on Mo)", "starting_structure": "a calculated one from the Alexandria database"}, "ground_state": {"method": "r²SCAN+U", "program": "dft", "energy_above_hull_meV_per_atom": 0, "magnetic_order": "antiferromagnetic"}, "notes_on_the_results": {"notes": ["The remaining notes are on the crystal's structure and ground state.", "The crystal's relaxation moved far from the starting structure.", "The electrons with a U may settle in several states, and this is the lowest that a search found in this cell."]}, "run_times": {"this_property": ["r²SCAN+U single point with electric field gradients (14 atoms, 150 k-points, spin-polarised): 37 s on 16 vCPUs (Intel Xeon)."]}}